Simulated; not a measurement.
{"fragment": "Ru(CO)5", "formula": "RuC5O5", "face": "Ru(0001)", "about": "Part of a network of reactions for the thermal atomic layer deposition of Ru on itself. The slab was cut from the crystal at rev-vdW-DF2's lattice (a = 2.711, c = 4.276 Å), and is 6.4 Å thick, with its lowest 50% of atoms held. In rev-vdW-DF2's tests of this slab with Cl, CO and an adatom, a finer k-mesh than the energies' moved an energy of adsorption by up to 0.01 eV (0.5%), a wider cell (where the site was the same) by 0.01 eV (0.6%), and more held layers by 0.07 eV (3.3%), where the percentages are of those energies' mean size.", "method": "Plane-wave PAW DFT. rev-vdW-DF2 made the structures and vibrations, from starts that learned potentials proposed, and r²SCAN+rVV10, optB88-vdW and RPBE are single points on those structures. optB88-vdW is close kin to rev-vdW-DF2, so their agreement shows little, and RPBE has no dispersion, so it binds large fragments too weakly. A star marks what is adsorbed. Each fragment is alone in its cell on a clean face, where a film that grows is crowded and rough. Energies are electronic, with no zero-point energy unless they say so. The slab is Ru100, with its lowest 50 atoms held, in a cell of 1.59 nm² by 25 Å, with a dipole correction. Its k-mesh is 2×2 shifted for structures and 3×3 shifted for energies, which are extrapolated from a Gaussian smearing of 0.2 eV. Each energy had a search for lower electronic states. rev-vdW-DF2's also tested for a magnet, and the other methods have spin only where it found one. Free molecules and solids were relaxed in rev-vdW-DF2 too, in cells and meshes of their own, and each method has one cutoff for them and the slab. Atoms count as bonded within 1.22 times the sum of their covalent radii plus 0.1 Å, and hollows of different stacking aren't told apart. Wavenumbers are with the slab held still, so by the reduced mass the stretch of a bond to one of its atoms is too low, by up to about half where that atom is much the lighter.", "search": "The learned potential PET-MAD relaxed 112 starts, which were made by bringing the free molecule down onto the face, and as that could put its centre on the slab, 72 more that were docked. It then tried 96 changes to the lowest. Another learned potential relaxed 144 more starts. DFT relaxed 4 of the proposed structures. Its state came from none of those searches' starts, but from a second search or a saddle's descent.", "known_errors": ["Against 9 binding energies of H, O and small molecules on Ru, Rh and Ir, derived from measurements, the mean absolute error was 0.33 eV (29% of the mean size) in rev-vdW-DF2, 0.49 (43%) in r²SCAN+rVV10, 0.33 (29%) in optB88-vdW and 0.29 (25%) in RPBE. In rev-vdW-DF2, all of them were too strong. RPBE's error is mostly that of NH₃ and two alkanes, which it binds too weakly or not at all. In rev-vdW-DF2, 7 differences between them of over 0.2 eV (0.61 on average) were 25% off, and 100% had the right sign. So rev-vdW-DF2 missed our pass mark (0.2 eV and 25%, with differences under 50% off and 85% right in sign). Trends between faces are barely tested. No measured case had a halogen, a precursor or a large ligand, or was on Mo or a compound.", "In all 26 whole reactions that were checked against tabulated enthalpies (of metal halides, carbonyls and RuO₄), all four methods put the way from the gaseous precursor to the film too far uphill, by a mean 1.6 to 1.9 eV a molecule (47% to 57% of the mean size). Their spread doesn't show this error, and how it's shared among the steps is unknown.", "A random 75 early fragments were searched again, about three times as hard and from another seed. In rev-vdW-DF2 that found a state over 0.1 eV lower (3% of a mean formation energy) in 6 of them, by at most 0.8 eV. The larger ones among them had had about 50 to 65 starts on PET-MAD, where later ones have 112."], "first_starts_that_became_something_else_on_PET-MAD": {"Ru(CO)4* + CO*": 83, "Ru(CO)3* + 2 CO*": 2}, "adsorption_energy_eV": {"reaction": "Ru(CO)5(g) → Ru(CO)5*", "rev-vdW-DF2": -4.55, "r²SCAN+rVV10": -5.32, "optB88-vdW": -4.32, "RPBE": -2.15, "range": "3.17 eV, 78% of their mean size (1.00 eV without RPBE)", "signs": "agree"}, "formation_energy_eV": {"reaction": "Ru(solid) + 5 CH4(g) + 5 H2O(g) → Ru(CO)5* + 15 H2(g)", "rev-vdW-DF2": 5.79, "r²SCAN+rVV10": 6.41, "optB88-vdW": 5.51, "RPBE": 8.26, "range": "2.75 eV, 42% of their mean size (0.90 eV without RPBE)", "signs": "agree"}, "desorption": {"about": "Whole, by detailed balance with an ideal gas, assuming that every collision sticks with no barrier, on 15 sites a nm². It may react sooner. The adsorbate's atoms vibrate harmonically on a rigid slab, with imaginary modes and those under 50 cm⁻¹ raised to that, which understates the entropy of what is loosely bound.", "°C": [200, 300, 400], "rev-vdW-DF2_zero_point_change_on_adsorbing_eV": -0.06, "free_energy_of_adsorption_at_10_Pa_eV": {"rev-vdW-DF2": [-3.05, -2.73, -2.42], "r²SCAN+rVV10": [-3.82, -3.5, -3.19], "optB88-vdW": [-2.83, -2.51, -2.19], "RPBE": [-0.66, -0.34, -0.02]}, "log10_rate_constant_per_s": {"rev-vdW-DF2": [-28.8, -20.4, -14.5], "r²SCAN+rVV10": [-37.0, -27.1, -20.2], "optB88-vdW": [-26.4, -18.4, -12.8], "RPBE": [-3.3, 0.7, 3.5], "range": [33.7, 27.8, 23.7], "range_without_RPBE": [10.6, 8.7, 7.4]}}, "in_rev-vdW-DF2": {"bonded": "Ru to 3 Ru; C to 3 Ru; C to 1 Ru (×2); C to 2 Ru; O to 1 Ru", "bonds_to_the_slab_Å": {"Ru1–Ru(s)": [2.7, 2.79, 2.91], "C2–Ru(s)": [2.02, 2.07, 2.21], "C4–Ru(s)": [1.86], "C6–Ru(s)": [2.05, 2.4], "O7–Ru(s)": [2.21], "C8–Ru(s)": [1.99]}, "own_bonds_Å": {"Ru1–O3": 2.35, "C2–O3": 1.23, "Ru1–O5": 2.35, "C4–O5": 1.19, "Ru1–C6": 1.97, "C6–O7": 1.24, "Ru1–C8": 2.01, "C8–O9": 1.22, "Ru1–C10": 1.92, "C10–O11": 1.15}, "bader_charge_e": -1.38, "bader_charges_e": {"Ru1": 0.78, "C2": 0.45, "O3": -1.07, "C4": 0.72, "O5": -1.13, "C6": 0.52, "O7": -1.08, "C8": 0.63, "O9": -1.09, "C10": 0.98, "O11": -1.08}, "work_function_eV": {"clean": 5.29, "with_it": 5.56}, "d_band_centre_of_the_bonded_atoms_when_clean_eV": -1.46, "largest_move_of_a_slab_atom_Å": 0.12, "wavenumbers_cm-1": "51 55 80 90 98 118 134 144 150 171 221 245 253 286 342 349 360 370 389 396 407 417 431 441 450 461 527 609 1446 1487 1569 1728 2016", "poses_and_their_eV_above_it_on_the_structures_mesh": [["Ru to 3 Ru; C to 3 Ru; C to 1 Ru (×2); C to 2 Ru; O to 1 Ru", 0.0], ["Ru to 3 Ru; C to 1 Ru; C to 2 Ru; O to 1 Ru; C to 3 Ru (×2)", 0.1]], "structure_Å": "Ru1 0.00 0.00 2.36; C2 -1.59 -2.01 1.41; O3 -1.35 -1.90 2.62; C4 -2.30 1.44 1.86; O5 -1.95 1.16 2.96; C6 1.07 1.55 1.79; O7 2.12 2.10 2.15; C8 1.44 -1.32 1.86; O9 2.09 -2.23 2.32; C10 0.72 0.06 4.13; O11 1.22 0.13 5.16; Ru(s) -1.46 -0.48 0.03; Ru(s) 1.32 -0.51 0.05; Ru(s) -0.07 1.84 0.10; Ru(s) -2.84 -2.86 0.08; Ru(s) -0.10 -2.89 0.04; Ru(s) -2.81 1.86 0.12; Ru(s) 2.66 1.90 0.02"}, "doubts": ["Some of these results are doubtful; see the notes after them."], "notes_on_the_results": {"doubts": ["It has a ligand that touches its Ru only by another atom than the usual C, which is 2.73 Å away.", "It has a ligand that touches its Ru only by another atom than the usual C, which is 2.76 Å away.", "In DFT 2 of its 4 starts didn't stay whole, and the lowest of those became Ru(CO)3* + 2 CO*, so this minimum may be a high and short-lived one, whose energy is no guide to how strongly the face binds it."]}, "run_times": ["a search for a fragment's poses with the learned potential PET-MAD (111 atoms): 2,005 s on 16 vCPUs (AMD EPYC).", "relaxations with a learned potential, and not DFT (111 atoms): 53 s on one shared H100.", "rev-vdW-DF2 relaxation of a slab, 5 runs (100 to 111 atoms): 82 to 1,001 s each on 16 vCPUs (AMD EPYC, Intel Xeon).", "rev-vdW-DF2 single point on a slab, with a search for lower electronic states, 3 runs (100 to 111 atoms): 47 to 1,716 s each on 16 vCPUs (AMD EPYC, Intel Xeon).", "r²SCAN+rVV10 single point on a slab, with a search for lower electronic states, 2 runs (100 to 111 atoms): 266 to 1,561 s each on 16 vCPUs (AMD EPYC, Intel Xeon).", "optB88-vdW single point on a slab, with a search for lower electronic states, 2 runs (100 to 111 atoms): 78 to 327 s each on 16 vCPUs (AMD EPYC, Intel Xeon).", "RPBE single point on a slab, with a search for lower electronic states, 2 runs (100 to 111 atoms): 54 to 151 s each on 16 vCPUs (AMD EPYC, Intel Xeon).", "rev-vdW-DF2 force constants of an adsorbate by finite differences in the DFT code, 2 runs (111 atoms): 965 to 1,421 s each on 16 vCPUs (AMD EPYC)."]}